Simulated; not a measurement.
{"formula": "BaPt5Sn3", "space_group": "Cmcm", "property": "electric field gradients and quadrupole couplings", "method": {"name": "r²SCAN", "program": "dft", "known_error": "These runs use's own PAW data, which differ from the ground state's."}, "notes": ["The gradients are for atoms at rest. Vzz is the tensor's principal value of largest size. A coupling is the size of eQVzz/h, for the isotope's tabulated quadrupole moment Q (Stone, IAEA, INDC(NDS)-0833, 2021). A site's number counts its element's sites in the structure's order.", "Spin–orbit coupling is left out, which can move the gradients at and beside Pt and Sn. In our tests it moved some heavy elements' by next to nothing, and Bi's in Bi₂Se₃ by over half."], "caution": "Some of these results are doubtful; see the notes after them.", "values": {"sites": {"Ba": {"Vzz_1e21_V_per_m2": -2.19, "asymmetry": 0.9, "isotope": "137Ba", "quadrupole_coupling_size_MHz": 12.5, "highest_NQR_line_MHz": 7.05}, "Pt1": {"Vzz_1e21_V_per_m2": -14.1, "asymmetry": 0.21, "Vzz_axis": "at 66° to its shortest bond (to Sn)"}, "Pt2": {"Vzz_1e21_V_per_m2": -18.7, "asymmetry": 0.49, "Vzz_axis": "towards a neighbouring Pt"}, "Pt3": {"Vzz_1e21_V_per_m2": -14.7, "asymmetry": 0.65, "Vzz_axis": "along c (towards a neighbouring Pt)"}, "Sn1": {"Vzz_1e21_V_per_m2": 8.05, "asymmetry": 0.24}, "Sn2": {"Vzz_1e21_V_per_m2": -11.5, "asymmetry": 0.2}}}, "structure": {"cell": {"a": 4.208, "b": 13.735, "c": 13.549}, "sites": [["Ba", "4c", 0, 0.1709, 0.25], ["Pt", "4a", 0, 0, 0], ["Pt", "8f", 0, 0.1903, 0.5787], ["Pt", "8f", 0, 0.4685, 0.1459], ["Sn", "4c", 0, 0.9028, 0.25], ["Sn", "8f", 0, 0.3726, 0.5322]], "relaxed_in": "r²SCAN", "starting_structure": "a calculated one from the Alexandria database"}, "ground_state": {"method": "r²SCAN", "program": "dft", "energy_above_hull_meV_per_atom": 44, "magnetic_order": "none"}, "notes_on_the_results": {"notes": ["By Löwdin's projections in the DFT code, Pt1's d orbitals hold 9.08 electrons, and dxy + dx²−y² − (dxz + dyz)/2 − dz² is +0.03, with z along the axis of Vzz; Pt2's d orbitals hold 9.14 electrons, and dxy + dx²−y² − (dxz + dyz)/2 − dz² is +0.07, with z along the axis of Vzz; Pt3's d orbitals hold 9.10 electrons, and dxy + dx²−y² − (dxz + dyz)/2 − dz² is +0.06, with z along the axis of Vzz. These counts move charge from anions to cations, so they compare only between sites with like neighbours, and to about 0.03 electron. A positive imbalance makes Vzz more positive, but uneven p orbitals, which aren't counted, often outweigh it.", "The gradient at Pt1, Pt2 and Pt3 is what is left of large parts that cancel.", "At Ba, Sn1 and Sn2, a coarser mesh of k-points may change the gradient by up to a quarter, or by 0.04 × 10²¹ V/m² where it is small.", "We haven't compared a gradient at Pt1, Pt2 and Pt3 with measurement, so the known error doesn't cover it.", "Where the asymmetry is near 1, Vzz's sign and axis say little."]}, "run_times": {"this_property": ["r²SCAN single point with electric field gradients (18 atoms, 576 k-points): 63 s on 16 vCPUs (Intel Xeon).", "r²SCAN single point with electric field gradients on a coarser k-mesh as a check (18 atoms, 240 k-points): 98 s on 4 vCPUs (Intel Xeon).", "r²SCAN single point (18 atoms, 240 k-points): 62 s on 16 vCPUs (Intel Xeon).", "Together these used 40 vCPU-minutes."]}}